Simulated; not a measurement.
{"series": "Crystals of Hg with 2 ligands bound by 1 I", "what_changes": "the ligands, or the crystal's form", "about": "These values are gathered from the members' own records, and the series may have further members that aren't given here. A pair of members is compared in the methods that have both. The methods disagree on it if two put it in opposite orders, each by more than any stated margin, and it's otherwise too close to tell if one is within that margin. Signs are counted likewise. A percentage is null where the mean size is within the margin. Agreement between methods doesn't show that they're right.", "quantities": [{"quantity": "the static energy of sublimation, in kJ/mol", "methods_and_checks": ["Plane-wave PAW DFT in VASP 6.6.1, at 520 eV, without spin–orbit coupling. rev-vdW-DF2 relaxed the crystal, with its cell and in its starting symmetry unless a mode at Γ proved clearly unstable, and the free molecule. r²SCAN-D4, r²SCAN+rVV10 and, in all but the dearest crystals, PBE0-D4 are single points on those structures. The compound is taken to stay this crystal and to evaporate whole: melting, other crystal forms, the loss of a ligand and decomposition weren't calculated, so a value doesn't show that it can be sublimed. In a check against measurements, rev-vdW-DF2 met our marks for enthalpies and temperatures, but missed our mark for changes between like compounds. They're mostly halides, carbonyls, cyclopentadienyls and β-diketonates, with no amide or alkoxide. Some vibrations, single points and gases' shapes were redone after its first scores. On 69 measured crystals the enthalpy's mean error was 13% in rev-vdW-DF2, 13% in r²SCAN-D4, 19% in r²SCAN+rVV10 and 11% in PBE0-D4, with biases of +8%, +3%, +17% and +3%. Part of that is the measurements', as two of one compound differ by 13% on average, in the 39 that have several. In rev-vdW-DF2 the change between 92 like pairs was off by 14 kJ/mol (81% of its mean size), with the right sign in 40 of the 53 changes of 10 kJ/mol or more. On 29, the kelvins at which a measured pressure is reached were off by 8%, 12%, 8% and 12%, in that order of methods, and the pressures by a mean 1.0, 1.6, 1.0 and 1.7 powers of ten. For the 16 metal-organics, hypothetical packings included, log10 of the calculated pressure over the measured one averaged +1.2, +1.9, +0.1 and +2.4, and 9 M(acac)3's entropies of sublimation were 12 to 20% too high, which r²SCAN+rVV10's high enthalpies offset. Hypothetical packings were off by 24% in 25 enthalpies and 15% in 6 temperatures, in rev-vdW-DF2. The worst temperature, ZrBr4's, was off by -44%."], "members": [{"member": "HgI2 in Cmc2_1, COD 1535615", "note": "A second DFT program, our DFT code, repeated 44 early crystals' static energies on the same structures. It differed by a mean 1.5% in r²SCAN+rVV10, but was always lower in rev-vdW-DF2: by 4 to 7% for compounds with carbon, and by up to 18% for halides.", "rev-vdW-DF2": 87.0, "r²SCAN-D4": 76.9, "r²SCAN+rVV10": 89.9, "PBE0-D4": 96.6}, {"member": "HgI2 in I4_1/acd, COD 2103471", "note": "Its crystal is joined without end, and has no separate molecules. The series' name and static energies go by its monomer. A second DFT program, our DFT code, repeated 44 early crystals' static energies on the same structures. It differed by a mean 1.5% in r²SCAN+rVV10, but was always lower in rev-vdW-DF2: by 4 to 7% for compounds with carbon, and by up to 18% for halides.", "rev-vdW-DF2": 87.5, "r²SCAN-D4": 76.8, "r²SCAN+rVV10": 88.3, "PBE0-D4": 99.2}, {"member": "HgI2 in I4_1/amd, COD 2103469", "note": "Its crystal is joined without end, and has no separate molecules. The series' name and static energies go by its monomer. A second DFT program, our DFT code, repeated 44 early crystals' static energies on the same structures. It differed by a mean 1.5% in r²SCAN+rVV10, but was always lower in rev-vdW-DF2: by 4 to 7% for compounds with carbon, and by up to 18% for halides.", "rev-vdW-DF2": 86.2, "r²SCAN-D4": 76.0, "r²SCAN+rVV10": 87.3, "PBE0-D4": 98.2}, {"member": "HgI2 in P4_2/nmc, COD 1541068", "note": "Its crystal is joined without end, and has no separate molecules. The series' name and static energies go by its monomer. The relaxed volume is unusually far from the measured one. A second DFT program, our DFT code, repeated 44 early crystals' static energies on the same structures. It differed by a mean 1.5% in r²SCAN+rVV10, but was always lower in rev-vdW-DF2: by 4 to 7% for compounds with carbon, and by up to 18% for halides.", "rev-vdW-DF2": 89.5, "r²SCAN-D4": 79.0, "r²SCAN+rVV10": 90.4, "PBE0-D4": 101.1}, {"member": "HgI2 in P4_2/nmc, COD 2103470", "note": "Its crystal is joined without end, and has no separate molecules. The series' name and static energies go by its monomer. One k-point may be too few for the crystal's vibrations (its gap is 2.0 eV, and their cell has forces of up to 0.08 eV/Å), so the entropy and its lowest modes are less sure. A second DFT program, our DFT code, repeated 44 early crystals' static energies on the same structures. It differed by a mean 1.5% in r²SCAN+rVV10, but was always lower in rev-vdW-DF2: by 4 to 7% for compounds with carbon, and by up to 18% for halides.", "rev-vdW-DF2": 89.2, "r²SCAN-D4": 78.3, "r²SCAN+rVV10": 89.9, "PBE0-D4": 100.6}], "agreement": {"margin": 2.0, "all methods": {"on_each_member's_sign": {"agree": 5, "disagree": 0}, "on_each_pair's_order": {"agree": 2, "disagree": 0, "too_close_to_tell": 8}}, "r²SCAN-D4 against rev-vdW-DF2": {"on_each_member's_sign": {"agree": 5, "disagree": 0}, "on_each_pair's_order": {"agree": 3, "disagree": 0, "too_close_to_tell": 7}, "mean_difference": -10.5, "mean_absolute_difference_as_percent_of_the_mean_size": 11.9, "mean_absolute_difference_in_changes_between_members_as_percent_of_their_mean_size": null}, "r²SCAN+rVV10 against rev-vdW-DF2": {"on_each_member's_sign": {"agree": 5, "disagree": 0}, "on_each_pair's_order": {"agree": 2, "disagree": 0, "too_close_to_tell": 8}, "mean_difference": 1.28, "mean_absolute_difference_as_percent_of_the_mean_size": 1.5, "mean_absolute_difference_in_changes_between_members_as_percent_of_their_mean_size": null}, "PBE0-D4 against rev-vdW-DF2": {"on_each_member's_sign": {"agree": 5, "disagree": 0}, "on_each_pair's_order": {"agree": 4, "disagree": 0, "too_close_to_tell": 6}, "mean_difference": 11.3, "mean_absolute_difference_as_percent_of_the_mean_size": 12.8, "mean_absolute_difference_in_changes_between_members_as_percent_of_their_mean_size": null}}}, {"quantity": "the temperature at which the crystal's vapour pressure is 133 Pa, in K", "methods_and_checks": ["Plane-wave PAW DFT in VASP 6.6.1, at 520 eV, without spin–orbit coupling. rev-vdW-DF2 relaxed the crystal, with its cell and in its starting symmetry unless a mode at Γ proved clearly unstable, and the free molecule. r²SCAN-D4, r²SCAN+rVV10 and, in all but the dearest crystals, PBE0-D4 are single points on those structures. The compound is taken to stay this crystal and to evaporate whole: melting, other crystal forms, the loss of a ligand and decomposition weren't calculated, so a value doesn't show that it can be sublimed. Every method shares rev-vdW-DF2's harmonic vibrations. The crystal has no thermal expansion or disorder, which overstates the entropy of sublimation and the pressure. The gas is ideal, with one conformer and any mirror image. Above its melting point the real pressure is the liquid's, which is lower. In a check against measurements, rev-vdW-DF2 met our marks for enthalpies and temperatures, but missed our mark for changes between like compounds. They're mostly halides, carbonyls, cyclopentadienyls and β-diketonates, with no amide or alkoxide. Some vibrations, single points and gases' shapes were redone after its first scores. On 69 measured crystals the enthalpy's mean error was 13% in rev-vdW-DF2, 13% in r²SCAN-D4, 19% in r²SCAN+rVV10 and 11% in PBE0-D4, with biases of +8%, +3%, +17% and +3%. Part of that is the measurements', as two of one compound differ by 13% on average, in the 39 that have several. In rev-vdW-DF2 the change between 92 like pairs was off by 14 kJ/mol (81% of its mean size), with the right sign in 40 of the 53 changes of 10 kJ/mol or more. On 29, the kelvins at which a measured pressure is reached were off by 8%, 12%, 8% and 12%, in that order of methods, and the pressures by a mean 1.0, 1.6, 1.0 and 1.7 powers of ten. For the 16 metal-organics, hypothetical packings included, log10 of the calculated pressure over the measured one averaged +1.2, +1.9, +0.1 and +2.4, and 9 M(acac)3's entropies of sublimation were 12 to 20% too high, which r²SCAN+rVV10's high enthalpies offset. Hypothetical packings were off by 24% in 25 enthalpies and 15% in 6 temperatures, in rev-vdW-DF2. The worst temperature, ZrBr4's, was off by -44%."], "members": [{"member": "HgI2 in Cmc2_1, COD 1535615", "note": "A second DFT program, our DFT code, repeated 44 early crystals' static energies on the same structures. It differed by a mean 1.5% in r²SCAN+rVV10, but was always lower in rev-vdW-DF2: by 4 to 7% for compounds with carbon, and by up to 18% for halides.", "rev-vdW-DF2": 412.0, "r²SCAN-D4": 361.0, "r²SCAN+rVV10": 426.0, "PBE0-D4": 460.0}, {"member": "HgI2 in I4_1/acd, COD 2103471", "note": "Its crystal is joined without end, and has no separate molecules. The series' name and static energies go by its monomer. A second DFT program, our DFT code, repeated 44 early crystals' static energies on the same structures. It differed by a mean 1.5% in r²SCAN+rVV10, but was always lower in rev-vdW-DF2: by 4 to 7% for compounds with carbon, and by up to 18% for halides.", "rev-vdW-DF2": 404.0, "r²SCAN-D4": 352.0, "r²SCAN+rVV10": 408.0, "PBE0-D4": 462.0}, {"member": "HgI2 in I4_1/amd, COD 2103469", "note": "Its crystal is joined without end, and has no separate molecules. The series' name and static energies go by its monomer. A second DFT program, our DFT code, repeated 44 early crystals' static energies on the same structures. It differed by a mean 1.5% in r²SCAN+rVV10, but was always lower in rev-vdW-DF2: by 4 to 7% for compounds with carbon, and by up to 18% for halides.", "rev-vdW-DF2": 399.0, "r²SCAN-D4": 350.0, "r²SCAN+rVV10": 405.0, "PBE0-D4": 458.0}, {"member": "HgI2 in P4_2/nmc, COD 1541068", "note": "Its crystal is joined without end, and has no separate molecules. The series' name and static energies go by its monomer. The relaxed volume is unusually far from the measured one. A second DFT program, our DFT code, repeated 44 early crystals' static energies on the same structures. It differed by a mean 1.5% in r²SCAN+rVV10, but was always lower in rev-vdW-DF2: by 4 to 7% for compounds with carbon, and by up to 18% for halides.", "rev-vdW-DF2": 413.0, "r²SCAN-D4": 362.0, "r²SCAN+rVV10": 418.0, "PBE0-D4": 471.0}, {"member": "HgI2 in P4_2/nmc, COD 2103470", "note": "Its crystal is joined without end, and has no separate molecules. The series' name and static energies go by its monomer. One k-point may be too few for the crystal's vibrations (its gap is 2.0 eV, and their cell has forces of up to 0.08 eV/Å), so the entropy and its lowest modes are less sure. A second DFT program, our DFT code, repeated 44 early crystals' static energies on the same structures. It differed by a mean 1.5% in r²SCAN+rVV10, but was always lower in rev-vdW-DF2: by 4 to 7% for compounds with carbon, and by up to 18% for halides.", "rev-vdW-DF2": 416.0, "r²SCAN-D4": 362.0, "r²SCAN+rVV10": 419.0, "PBE0-D4": 472.0}], "agreement": {"margin": 5.0, "all methods": {"on_each_member's_sign": {"agree": 5, "disagree": 0}, "on_each_pair's_order": {"agree": 4, "disagree": 2, "too_close_to_tell": 4}}, "r²SCAN-D4 against rev-vdW-DF2": {"on_each_member's_sign": {"agree": 5, "disagree": 0}, "on_each_pair's_order": {"agree": 6, "disagree": 0, "too_close_to_tell": 4}, "mean_difference": -51.4, "mean_absolute_difference_as_percent_of_the_mean_size": 12.6, "mean_absolute_difference_in_changes_between_members_as_percent_of_their_mean_size": 25.6}, "r²SCAN+rVV10 against rev-vdW-DF2": {"on_each_member's_sign": {"agree": 5, "disagree": 0}, "on_each_pair's_order": {"agree": 6, "disagree": 0, "too_close_to_tell": 4}, "mean_difference": 6.4, "mean_absolute_difference_as_percent_of_the_mean_size": 1.6, "mean_absolute_difference_in_changes_between_members_as_percent_of_their_mean_size": 55.8}, "PBE0-D4 against rev-vdW-DF2": {"on_each_member's_sign": {"agree": 5, "disagree": 0}, "on_each_pair's_order": {"agree": 4, "disagree": 0, "too_close_to_tell": 6}, "mean_difference": 55.8, "mean_absolute_difference_as_percent_of_the_mean_size": 13.6, "mean_absolute_difference_in_changes_between_members_as_percent_of_their_mean_size": 55.8}}}]}